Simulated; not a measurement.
{"property": "energy of a planar fault in a random alloy", "host": "Au", "host_structure": "fcc", "alloy": "Au(1−x)In(x) at x = 0.083", "fault": "intrinsic stacking fault on (1 1 1)", "series": ["The intrinsic stacking fault on (1 1 1) in fcc Au(1−x)In(x)", "The intrinsic stacking fault on (1 1 1) in fcc Au with a guest on a twelfth of the sites of Au"], "definition": "The energy is the excess over the same cell before it slips, for each unit of area. It's the mean over six planes, each slipped in turn, with no atoms changing places, and so with no segregation. The alloy is taken as random, in the host's structure, and needn't be stable so. A negative energy means that the faulted alloy lies below the perfect one.", "method": "r²SCAN, with plane waves and PAW, in a leaning periodic cell of 72 atoms with no vacuum, and one fault in its 14 Å. The cell is a special quasirandom one of our own making, with as many guests in each plane, annealed so that their pairs, and the changes in those on slipping, are near a random alloy's. Its volume and atoms were relaxed. After each slip the atoms and the cell's height relaxed again. The plane waves faded out smoothly about a cutoff of 420 eV, with Gaussian smearing of 0.2 eV, and energies are taken to zero width. It was relaxed on 3×3×2 k-points, and its energy is on 5×5×4. The DFT code's search for lower electronic states ran on each final structure, on the coarser mesh, and included magnetic ones. PBEsol and RPBE repeated every slip as single points on r²SCAN's structures, at 330 and 330 eV. The structures were scaled by 0.990 for PBEsol and 1.018 for RPBE, which brings the pure host to that functional's own volume. There is no spin–orbit coupling, and no vibration or temperature. r²SCAN took 3 such cells, from different seeds, and the energy is their mean. The other methods took the first alone, and add r²SCAN's change from that to the mean. The details below are the first's.", "known_errors": "The changes from the pure host missed their check against six measured alloys, of Cu, Ag, Ni and Ge. All fell, as measured, but five fell too far, and the median error was 91% (19 mJ/m²). In Cu that can take the energy below zero, where the measured ones stay positive. The one semiconductor was GeSi, whose measured change is within its own error. Real alloys needn't be random. Denser k-meshes moved three metallic alloys' energies by about 2 mJ/m² or less, which is up to a third of a small one. Six pure metals in this short cell were within 3 mJ/m² of their own records, which is 16% for Ag. Dilute cells from different seeds can be alike, and then understate the error. ", "fault_energy_mJ_per_m2": {"r2SCAN": -2.4, "PBEsol": -13.8, "RPBE": -3.3}, "by_cell_r2SCAN_mJ_per_m2": [-2.8, -1.5, -2.8], "by_slip_mJ_per_m2": {"r2SCAN": [-2.0, -34.8, 0.8, 27.5, -3.4, -5.0], "PBEsol": [-12.4, -48.6, -11.2, 18.9, -15.7, -16.2], "RPBE": [-3.2, -30.7, 0.2, 21.6, -4.9, -5.3]}, "standard_deviation_of_single_slips_r2SCAN_mJ_per_m2": 19.8, "at_the_fault_r2SCAN": {"on_the_coarser_mesh_mJ_per_m2": 5.3, "bonds_across_a_plane": {"Au–Au": {"count": 30.3, "mean_ang": 2.948}, "Au–In": {"count": 5.3, "mean_ang": 2.927}, "In–In": {"count": 0.3, "mean_ang": 3.17}}}, "before_the_slip_r2SCAN": {"a_ang": 4.146, "a_over_the_host's": 1.0052, "bonds_in_the_cell": {"Au–Au": {"count": 362.0, "mean_ang": 2.931}, "Au–In": {"count": 68.0, "mean_ang": 2.932}, "In–In": {"count": 2.0, "mean_ang": 3.094}}, "mean_bader_charges_e": {"Au": -0.08, "In": 0.92}, "cell_ang": [[8.795, -5.078, 0.0], [0.0, 10.156, 0.0], [0.0, 0.0, 14.363]], "atoms_ang": ["Au 1.442 0.845 1.206", "Au 2.935 3.376 1.172", "In 4.398 0.853 1.207", "Au 5.866 3.377 1.165", "Au 7.344 0.849 1.207", "Au 0.004 8.464 1.197", "Au 1.472 5.923 1.189", "Au 2.940 -1.673 1.213", "Au 4.403 5.927 1.189", "Au 5.856 -1.676 1.217", "Au 7.327 -4.233 1.194", "Au -0.006 3.384 1.201", "Au 2.932 1.633 3.588", "Au 4.402 4.199 3.568", "Au 5.856 1.652 3.595", "Au 7.328 4.203 3.568", "Au -0.004 6.749 3.574", "Au 1.451 -0.880 3.607", "Au 2.920 6.725 3.570", "In 4.395 -0.953 3.725", "Au 5.884 -3.422 3.576", "Au 7.340 -0.873 3.606", "Au 0.001 1.670 3.590", "Au 1.468 4.195 3.570", "Au -0.001 -0.013 5.970", "Au 1.453 2.519 5.976", "Au 2.917 -0.010 6.025", "Au 4.400 2.521 5.979", "Au 5.875 -0.025 6.016", "Au 7.345 2.522 5.961", "Au 0.001 5.059 5.975", "Au 1.464 7.599 5.989", "In 2.918 5.046 5.956", "Au 4.397 -2.588 6.044", "Au 5.874 5.047 5.959", "Au 7.327 -2.566 5.989", "Au 1.439 0.835 8.377", "Au 2.918 3.363 8.364", "Au 4.396 0.841 8.382", "In 5.887 3.369 8.362", "Au 7.347 0.846 8.372", "Au 0.007 8.466 8.373", "Au 1.474 5.931 8.374", "Au 2.929 -1.680 8.411", "Au 4.407 5.926 8.379", "Au 5.868 -1.688 8.402", "Au 7.321 -4.235 8.375", "Au -0.017 3.378 8.373", "Au 2.909 1.690 10.759", "Au 4.400 4.284 10.729", "Au 5.876 1.696 10.748", "Au 7.340 4.258 10.767", "Au 0.011 6.791 10.786", "Au 1.457 -0.833 10.783", "Au 2.929 6.803 10.784", "Au 4.396 -0.833 10.776", "Au 5.872 -3.345 10.788", "Au 7.329 -0.831 10.783", "Au -0.008 1.708 10.777", "In 1.446 4.256 10.763", "Au 0.009 0.026 13.172", "Au 1.450 2.567 13.164", "Au 2.944 0.050 13.170", "In 4.414 2.650 13.055", "Au 5.858 0.045 13.171", "Au 7.351 2.574 13.153", "Au -0.013 5.102 13.183", "Au 1.474 7.660 13.185", "Au 2.917 5.128 13.163", "Au 4.397 -2.506 13.170", "Au 5.882 5.129 13.162", "Au 7.319 -2.511 13.186"]}, "run_times": ["r²SCAN relaxation of the perfect crystal, in the DFT code (1 atoms): 12 s on 8 vCPUs (AMD EPYC).", "r²SCAN relaxation and single point of the perfect alloy, in the DFT code, 3 runs (72 atoms): 1,346 to 1,548 s each on 16 vCPUs (AMD EPYC 9755).", "r²SCAN relaxation and single point of the alloy, slipped on one plane, in the DFT code, 18 runs (72 atoms): 657 to 2,465 s each on 16 vCPUs (AMD EPYC, Intel Xeon).", "PBEsol search for the perfect crystal's volume, in the DFT code (1 atoms): 5 s on 8 vCPUs (AMD EPYC).", "PBEsol single points on r²SCAN's structures, in the DFT code, 7 runs (72 atoms): 194 to 559 s each on 16 vCPUs (AMD EPYC, AMD EPYC 9755, Intel Xeon, Intel Xeon 6975P-C).", "RPBE search for the perfect crystal's volume, in the DFT code (1 atoms): 5 s on 8 vCPUs (AMD EPYC).", "RPBE single points on r²SCAN's structures, in the DFT code, 7 runs (72 atoms): 214 to 1,266 s each on 16 vCPUs (AMD EPYC, AMD EPYC 9755, Intel Xeon)."]}